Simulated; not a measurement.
{"material": "amorphous SiO₂/largely crystalline HfO₂ with an oxide layer of 50% Ge and 50% V, at 3.6×10¹⁴ cations/cm²", "family": "thinner and thicker dipole layers between amorphous silica and largely crystalline hafnia", "design": {"dopant": "V", "codopant": "Ge", "share": 50, "cations": 4}, "added_cations_1e14_per_cm2": {"Ge": 1.81, "V": 1.81}, "method": "Learned potentials made this structure. NEP89 quenched the two films, and PET-MAD relaxed them, and then, with every mass set to 25 u, melted the middle of the stack at 5000 K, held it at 3200 K for 4.5 ps, cooled it to 1400 K in 9 ps and then to 100 K, and relaxed it. r²SCAN at 500 eV (PAW, Γ point, dipole correction) then relaxed it for up to 12 steps, towards 0.12 eV/Å. Atoms tagged 0 stayed where the potentials put them, and those tagged 2 moved as one body. The undoped stacks' and crystalline oxides' values were calculated beforehand in the DFT code, with the same PAW files. A threshold shift is the vacuum step of a blank, which is the same stack with a layer of HfO₂, less this stack's. The blank's layer has as many cations as this one. What HSE06 adds to the blank is taken from a blank with eight. No cell was tested for whether bonds still join the silica to the hafnia.", "check_against_measurements": "At this dose the method failed its check. With La, Al and Y, mean shifts from the blank were 0.165 V off, where predicting no shift gives 0.166, though the three came out in the measured order. From the stack with no layer, which wasn't the check's zero, they were 0.05 V off. The measured values were interpolated or scaled from other doses, and the other elements and quantities are unchecked at this one. No measured shift was compared for Ge. No measured shift was compared for V.", "limits": "There is no silicon channel, gate metal or fixed charge, and the layer was put at the interface by hand. The potentials have no explicit long-range electrostatics. PET-MAD's energies favour large dipoles more than r²SCAN's do, so it probably exaggerates differences between layers. The slab's free faces can set its gap. The melt's height is fixed by an assumed volume for each oxide, which the added thickness mostly repeats.", "note": "This is one small glass. Its step scatters from glass to glass by 0.6 to 1.2 V, depending on the layer, so only the mean of many is a prediction. A state's shares are as the DFT code divides it among the atoms, and another division would give other shares.", "zero_of_the_shifts": "The blank only adds HfO₂ to HfO₂, which should shift nothing, yet its vacuum step lies 0.21 ± 0.05 V from that of the stack with no layer, for an unknown cause. So the zero of these shifts is unsure by about that much, and those from the blank were mostly more negative than the measured ones. This layer's mean shift is negative from the blank and positive from the stack with no layer, so the calculation doesn't show which way it moves a threshold.", "threshold_shift_of_all_cells_V": {"mean": -0.14, "standard_error": 0.072, "cells": 121, "mean_from_the_stack_with_no_layer": 0.063}, "r2SCAN": {"vacuum_step_hafnia_less_silica_eV": 0.221, "slab_gap_eV": 2.157, "highest_filled_state_shares": {"O": 0.95, "Si": 0.0, "Hf": 0.05, "V": 0.0, "Ge": 0.0}, "lowest_empty_state_shares": {"O": 0.3, "Si": 0.01, "Hf": 0.01, "V": 0.68, "Ge": 0.01}, "threshold_shift_V": -2.141, "largest_force_left_eV_per_angstrom": 0.067, "dopants": {"Ge": {"effective_coordination_number": 3.88, "oxygen_bond_angstrom": 1.761, "share_of_its_oxygens_on_Si": 0.0, "share_of_its_oxygens_on_Hf": 0.88}, "V": {"effective_coordination_number": 3.77, "oxygen_bond_angstrom": 1.709, "share_of_its_oxygens_on_Si": 0.25, "share_of_its_oxygens_on_Hf": 0.62}}, "Si_O_Si_bridges": 42, "oxygens_on_one_Si": 11, "O_O_bonds": 0}, "structure_from_the_learned_potentials": {"cell_angstrom": [10.5, 10.5, 28.0], "elements": "O O O O O O O O Si O Si O O O Si O Si O O Si O Si O O Si Si Si O O O Si O O O Si O Si O O O Si O O O O O O O O Si Si Si Si O Si O O O O Si O O Si O Si O Si O O O Si Si Hf O O Hf Hf O O O O Hf O O O O O Hf O Hf O O O O Hf O O Hf O Hf O Hf O O O O O O Hf O O O O Hf Hf Hf O Hf O O Hf O O O Hf O Hf O O O Hf Hf O O Hf O Hf O O O Hf O Hf O O V O O O O O Ge Ge O V O O", "tags": "0010101011011011001010000001111001010101011010001010001011110011101010112121222212122121111211212112121222112222121121221121221221221121111212111111111111111", "positions_angstrom": [[5.346, 7.885, 5.508], [6.791, 5.822, 5.909], [9.738, 10.074, 11.68], [0.037, 2.566, 6.724], [6.722, 6.457, 11.827], [3.437, 4.273, 8.143], [9.388, 5.77, 17.105], [1.665, 0.792, 5.756], [4.194, 8.231, 13.785], [7.62, 0.741, 10.687], [1.586, 2.216, 6.518], [7.127, 4.841, 9.747], [1.525, 9.722, 10.19], [2.336, 8.826, 7.254], [8.357, 0.725, 9.302], [1.664, 3.43, 9.84], [7.77, 0.373, 6.357], [4.191, 5.452, 5.884], [5.594, 3.986, 11.685], [1.474, 7.513, 7.731], [4.837, 1.596, 12.526], [8.383, 5.905, 6.178], [7.542, 0.557, 7.952], [5.347, 9.317, 7.704], [9.937, 8.491, 5.968], [5.214, 8.133, 8.819], [2.143, 9.734, 5.893], [2.196, 4.721, 14.659], [4.85, 8.119, 12.282], [3.834, 8.366, 9.693], [0.38, 0.198, 10.722], [5.153, 6.782, 7.904], [8.458, 3.424, 8.043], [2.94, 3.304, 12.102], [2.932, 2.97, 8.958], [3.557, 9.788, 13.715], [5.375, 6.476, 6.306], [7.323, 9.136, 12.219], [8.534, 5.994, 7.803], [0.379, 3.952, 12.057], [9.028, 3.075, 6.545], [8.176, 1.015, 13.363], [9.751, 4.939, 9.915], [8.937, 9.77, 6.058], [10.237, 6.461, 12.057], [9.098, 7.178, 5.431], [3.725, 9.862, 5.452], [1.899, 6.135, 6.951], [9.94, 0.673, 9.352], [8.52, 4.809, 8.914], [6.309, 8.004, 11.614], [2.922, 4.879, 6.712], [5.168, 9.394, 6.076], [10.449, 7.977, 7.422], [10.486, 9.396, 15.763], [0.84, 8.941, 5.189], [6.35, 8.235, 9.97], [1.046, 1.477, 11.428], [0.329, 8.614, 14.363], [1.495, 3.04, 11.396], [6.382, 10.398, 5.643], [2.355, 1.893, 7.904], [2.327, 8.272, 10.341], [4.125, 2.467, 9.976], [8.214, 10.49, 12.154], [8.192, 1.866, 5.848], [4.425, 2.858, 11.562], [2.261, 3.598, 5.92], [1.588, 7.254, 9.304], [8.988, 4.465, 5.693], [9.78, 5.029, 11.562], [6.889, 4.924, 11.364], [4.001, 2.367, 22.386], [9.896, 0.341, 15.523], [2.712, 4.12, 22.756], [6.18, 7.482, 16.432], [1.335, 4.119, 21.286], [0.213, 9.369, 20.99], [7.993, 5.862, 20.795], [7.988, 9.364, 20.795], [3.822, 4.381, 18.047], [3.998, 9.367, 22.387], [6.79, 5.576, 17.104], [5.466, 5.868, 20.988], [5.152, 7.617, 22.807], [6.725, 4.043, 19.13], [2.739, 9.367, 20.803], [5.657, 3.77, 17.31], [4.121, 9.724, 18.072], [0.172, 4.162, 17.637], [4.518, 2.001, 17.864], [7.957, 7.616, 22.748], [9.254, 0.439, 18.707], [0.199, 2.696, 14.386], [1.335, 7.62, 21.288], [9.403, 8.559, 16.716], [2.707, 0.617, 22.758], [8.274, 9.207, 18.643], [1.42, 5.809, 17.131], [4.003, 5.867, 22.384], [1.744, 8.025, 19.082], [6.586, 4.119, 21.281], [6.73, 0.553, 19.131], [10.398, 7.62, 22.811], [5.154, 4.118, 22.809], [2.709, 7.62, 22.759], [3.042, 7.184, 14.26], [6.879, 9.302, 17.076], [9.246, 9.367, 22.379], [2.743, 5.871, 20.803], [0.216, 2.37, 20.99], [5.462, 9.369, 20.991], [1.378, 3.92, 19.195], [9.248, 2.368, 22.38], [9.004, 2.033, 15.041], [2.801, 2.622, 18.63], [5.149, 0.618, 22.811], [5.642, 0.392, 17.43], [7.956, 0.62, 22.744], [10.396, 0.618, 22.808], [1.084, 7.066, 13.457], [7.626, 6.823, 14.981], [7.959, 4.121, 22.757], [6.889, 7.541, 19.041], [6.579, 0.619, 21.279], [7.99, 2.376, 20.796], [0.409, 7.462, 17.665], [0.218, 5.87, 20.995], [10.4, 4.117, 22.81], [5.216, 0.731, 15.297], [1.333, 0.619, 21.286], [9.248, 5.866, 22.382], [1.281, 9.112, 16.755], [9.462, 7.52, 19.05], [6.582, 7.619, 21.278], [10.192, 5.909, 14.616], [3.325, 5.492, 16.296], [5.422, 8.281, 14.794], [9.252, 4.061, 19.041], [2.741, 2.365, 20.804], [8.001, 5.779, 18.748], [5.463, 2.369, 20.99], [8.302, 2.169, 18.642], [1.908, 0.655, 19.073], [8.215, 4.022, 14.974], [8.713, 5.61, 15.351], [1.765, 2.951, 16.8], [8.303, 4.467, 12.033], [4.802, 4.328, 15.643], [2.83, 1.786, 14.51], [2.119, 7.803, 11.846], [1.751, 3.1, 15.0], [2.625, 9.547, 18.884], [4.357, 7.011, 16.888], [4.168, 0.861, 14.028], [6.98, 2.096, 17.0], [9.528, 2.645, 16.966]]}, "structure_after_r2SCAN": {"cell_angstrom": [10.5, 10.5, 28.0], "elements": "O O O O O O O O Si O Si O O O Si O Si O O Si O Si O O Si Si Si O O O Si O O O Si O Si O O O Si O O O O O O O O Si Si Si Si O Si O O O O Si O O Si O Si O Si O O O Si Si Hf O O Hf Hf O O O O Hf O O O O O Hf O Hf O O O O Hf O O Hf O Hf O Hf O O O O O O Hf O O O O Hf Hf Hf O Hf O O Hf O O O Hf O Hf O O O Hf Hf O O Hf O Hf O O O Hf O Hf O O V O O O O O Ge Ge O V O O", "tags": "0010101011011011001010000001111001010101011010001010001011110011101010112121222212122121111211212112121222112222121121221121221221221121111212111111111111111", "positions_angstrom": [[5.346, 7.885, 5.508], [6.791, 5.822, 5.909], [9.765, 10.052, 11.747], [0.037, 2.566, 6.724], [6.733, 6.425, 11.796], [3.437, 4.273, 8.143], [9.654, 5.757, 16.926], [1.665, 0.792, 5.756], [4.325, 8.232, 13.809], [7.659, 0.676, 10.681], [1.586, 2.216, 6.518], [7.122, 4.834, 9.729], [1.557, 9.565, 10.342], [2.336, 8.826, 7.254], [8.387, 0.609, 9.3], [1.652, 3.428, 9.806], [7.77, 0.373, 6.357], [4.191, 5.452, 5.884], [5.593, 3.958, 11.654], [1.474, 7.513, 7.731], [4.87, 1.506, 12.366], [8.383, 5.905, 6.178], [7.542, 0.557, 7.952], [5.347, 9.317, 7.704], [9.937, 8.491, 5.968], [5.214, 8.133, 8.819], [2.143, 9.734, 5.893], [2.273, 4.762, 14.366], [4.915, 8.121, 12.281], [3.844, 8.314, 9.688], [0.408, 0.084, 10.751], [5.153, 6.782, 7.904], [8.458, 3.424, 8.043], [2.952, 3.26, 12.026], [2.932, 2.97, 8.958], [3.578, 9.734, 13.694], [5.375, 6.476, 6.306], [7.385, 9.075, 12.203], [8.534, 5.994, 7.803], [0.362, 3.859, 11.999], [9.028, 3.075, 6.545], [8.133, 1.002, 13.339], [9.76, 4.926, 9.894], [8.937, 9.77, 6.058], [10.332, 6.388, 12.024], [9.098, 7.178, 5.431], [3.725, 9.862, 5.452], [1.899, 6.135, 6.951], [9.965, 0.468, 9.341], [8.52, 4.809, 8.914], [6.356, 7.976, 11.591], [2.922, 4.879, 6.712], [5.168, 9.394, 6.076], [10.449, 7.977, 7.422], [10.699, 9.32, 15.529], [0.84, 8.941, 5.189], [6.374, 8.224, 9.946], [1.095, 1.411, 11.333], [0.546, 8.356, 14.248], [1.497, 2.979, 11.342], [6.382, 10.398, 5.643], [2.355, 1.893, 7.904], [2.37, 8.122, 10.385], [4.146, 2.452, 9.918], [8.229, 10.453, 12.164], [8.192, 1.866, 5.848], [4.442, 2.822, 11.5], [2.261, 3.598, 5.92], [1.597, 7.2, 9.286], [8.988, 4.465, 5.693], [9.797, 4.985, 11.54], [6.893, 4.893, 11.345], [4.306, 2.339, 22.141], [10.074, 0.237, 15.2], [3.017, 4.093, 22.511], [6.458, 7.481, 16.325], [1.641, 4.091, 21.041], [0.519, 9.342, 20.744], [8.298, 5.835, 20.55], [8.293, 9.336, 20.55], [4.12, 4.344, 17.777], [4.303, 9.339, 22.141], [7.145, 5.514, 16.816], [5.772, 5.84, 20.743], [5.457, 7.59, 22.562], [7.014, 3.987, 18.84], [3.045, 9.34, 20.558], [5.917, 3.743, 17.016], [4.432, 9.673, 17.837], [0.451, 4.16, 17.44], [4.852, 1.995, 17.648], [8.263, 7.588, 22.502], [9.546, 0.423, 18.483], [0.252, 2.689, 14.273], [1.64, 7.592, 21.042], [9.629, 8.53, 16.536], [3.012, 0.59, 22.512], [8.584, 9.195, 18.403], [1.688, 5.806, 16.879], [4.309, 5.839, 22.139], [2.047, 8.001, 18.826], [6.892, 4.091, 21.036], [7.016, 0.565, 18.884], [10.703, 7.592, 22.566], [5.459, 4.09, 22.563], [3.015, 7.592, 22.514], [3.269, 7.096, 14.313], [7.189, 9.331, 16.841], [9.551, 9.339, 22.133], [3.048, 5.843, 20.557], [0.521, 2.342, 20.745], [5.767, 9.342, 20.746], [1.687, 3.894, 18.951], [9.553, 2.341, 22.134], [9.067, 1.95, 14.997], [3.106, 2.608, 18.385], [5.455, 0.591, 22.565], [5.924, 0.361, 17.186], [8.262, 0.592, 22.498], [10.702, 0.591, 22.562], [1.266, 6.725, 13.452], [7.757, 6.788, 14.761], [8.264, 4.093, 22.511], [7.172, 7.5, 18.695], [6.884, 0.592, 21.033], [8.295, 2.349, 20.55], [0.677, 7.452, 17.449], [0.524, 5.843, 20.75], [10.706, 4.089, 22.564], [5.322, 0.769, 15.106], [1.638, 0.591, 21.04], [9.553, 5.839, 22.136], [1.499, 9.112, 16.528], [9.762, 7.507, 18.859], [6.887, 7.591, 21.032], [10.225, 5.679, 14.491], [3.58, 5.524, 16.023], [5.572, 8.389, 14.781], [9.552, 4.045, 18.856], [3.047, 2.338, 20.559], [8.301, 5.731, 18.522], [5.769, 2.342, 20.745], [8.582, 2.145, 18.431], [2.232, 0.626, 18.813], [8.226, 3.928, 14.862], [8.732, 5.508, 15.251], [2.028, 2.987, 16.551], [8.313, 4.439, 11.997], [5.024, 4.333, 15.363], [2.915, 1.813, 14.295], [2.282, 7.484, 11.831], [1.822, 3.128, 14.779], [2.938, 9.514, 18.662], [4.675, 6.91, 16.787], [4.219, 0.819, 13.889], [7.321, 2.01, 16.668], [9.826, 2.598, 16.813]]}, "run_times": ["melt and quench of 2 cells with the learned potential PET-MAD, 64 runs (157 atoms): 1,964 to 4,456 s each on 4 vCPUs (AMD EPYC, Intel Xeon).", "r²SCAN relaxation, 128 runs (157 atoms): 90 to 927 s each on 16 vCPUs (AMD EPYC, Intel Xeon).", "HSE06 single point, 4 runs (157 atoms): 409 to 701 s each on 16 vCPUs (AMD EPYC)."]}